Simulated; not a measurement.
{"series": "In in place of P at the dislocations of AlP", "what_changes": "the dislocation", "about": "These values are gathered from the members' own records, and the series may have further members that aren't given here. A pair of members is compared in the methods that have both. The methods disagree on it if two put it in opposite orders, each by more than any stated margin, and it's otherwise too close to tell if one is within that margin. Signs are counted likewise. A percentage is null where the mean size is within the margin. Agreement between methods doesn't show that they're right.", "quantities": [{"quantity": "the binding energy at the best place found, with the Fermi level at mid-gap unless a note says otherwise, in eV (positive for attraction)", "methods_and_checks": ["Plane-wave PAW DFT, on periodic arrays of dislocations 1 to 4 nm apart. r²SCAN relaxed the structures, and the other methods are single points. This kind of calculation missed its small check against measurements. In Si, r²SCAN binds neutral O 44% and neutral B 90% more strongly than measured, and neutral Au 53% more weakly, though measurements average over sites. A weaker check of sites, mostly against images of nitride alloys, passed with 9 of 10: in eight cases in GaN, AlN and diamond (four from one experiment) r²SCAN puts the solute on the observed side of the core, as its size alone would, and in GaN it picks the dislocation that gathers more Al, but not the one that gathers more Mg. Binding energies in other hosts, and the charge levels, are unchecked."], "members": [{"member": "30° Shockley partial (Al core)", "note": "Its charge is +1 at the core and +1 in the perfect crystal. Its Fermi level is 55% of the way up the gap. In HSE06 the clean cell would itself take up charge at that Fermi level, so the neutral line isn't the true reference there. Its record lists other doubts.", "r²SCAN": 1.41, "HSE06": 1.43, "dielectric-dependent r²SCAN hybrid": 1.42}, {"member": "30° Shockley partial (P core)", "note": "Its charge is 0 at the core and +1 in the perfect crystal. In r²SCAN the clean cell would itself take up charge at that Fermi level, so the neutral line isn't the true reference there.", "r²SCAN": 1.91, "HSE06": 1.84, "dielectric-dependent r²SCAN hybrid": 1.85}], "agreement": {"margin": 0.03, "all methods": {"on_each_member's_sign": {"agree": 2, "disagree": 0}, "on_each_pair's_order": {"agree": 1, "disagree": 0}}, "HSE06 against r²SCAN": {"on_each_member's_sign": {"agree": 2, "disagree": 0}, "on_each_pair's_order": {"agree": 1, "disagree": 0}, "mean_difference": -0.025, "mean_absolute_difference_as_percent_of_the_mean_size": 2.7, "mean_absolute_difference_in_changes_between_members_as_percent_of_their_mean_size": 18.0}, "dielectric-dependent r²SCAN hybrid against r²SCAN": {"on_each_member's_sign": {"agree": 2, "disagree": 0}, "on_each_pair's_order": {"agree": 1, "disagree": 0}, "mean_difference": -0.025, "mean_absolute_difference_as_percent_of_the_mean_size": 2.1, "mean_absolute_difference_in_changes_between_members_as_percent_of_their_mean_size": 14.0}}}]}